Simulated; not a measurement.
{"formula": "Ta2Ni3S8", "space_group": "Pbam", "property": "point defect", "of": {"defect": "Ti on Ta's site"}, "method": {"name": "r²SCAN supercell at one k-point, searched from several starting structures in PBEsol, corrected for its size, and set against HSE06's band edges", "program": "VASP 6.6.1, with our DFT code for the band edges and the permittivity, and pydefect 0.10.1 for the correction", "known_error": "Twenty-four acceptors' levels were 0.26 eV from measured ones on average, and mostly too deep; formation energies were 0.5 eV off for Schottky and Frenkel pairs, nearly all in halides, and a like calculation of neutral oxygen vacancies was 0.8 eV off."}, "notes": ["Charges from +1 to −1 were calculated, in a supercell of 78 atoms whose images lie 10.0 Å apart. There, at one mean-value k-point, away from Γ, VASP relaxed eight defect structures with PBEsol, and then, with r²SCAN, the best at each charge that the defect held. A relaxation stops, often at its first step in the second functional, once it is predicted to gain under 4 meV more in the first or 8 meV in the second, and that gain is counted. One that runs out of steps may have up to 50 meV left. The size correction (after Kumagai and Oba) uses a static permittivity of 12.1 to 17.7 by axis.", "Where Ti has a partly filled d or f shell, its levels are less sure, since r²SCAN misplaces such a shell. This method has missed carriers that trap themselves on low-spin Co in its oxides, so it may miss one on Ni here, and a level near a band edge may in truth be deeper.", "Only the nearest neighbours are listed, so longer bonds may be left out."], "caution": "Some of these results are doubtful; see the notes after them.", "values": {"host_band_gap_eV": 1.09, "stable_charges": [0, -1], "transition_levels": [{"charges": "0/-1", "above_valence_band_eV": 0.21, "below_conduction_band_eV": 0.88}], "formation_energy_with_fermi_level_at_valence_band_top_eV": {"0": 0.99, "-1": 1.2}, "formation_energy_with_fermi_level_in_mid_gap_eV": 0.65, "growth_for_these_energies": {"favours_the_defect": "most", "chemical_potentials_from_elements_at_0_K_eV": {"Ti": -3.54, "Ta": -3.02}, "in_equilibrium_with": ["solid Ni₃S₄ from the Materials Project", "solid TiS₂ from the Materials Project"]}, "unpaired_electrons": {"0": 1, "-1": 0}}, "structure": {"cell": {"a": 10.36, "b": 14.264, "c": 3.327}, "sites": [["Ni", "2a", 0, 0, 0], ["Ni", "4g", 0.1484, 0.2681, 0], ["Ta", "4h", 0.1888, 0.8742, 0.5], ["S", "4g", 0.015, 0.8455, 0], ["S", "4g", 0.2122, -0.0002, 0], ["S", "4h", 0.0788, 0.3604, 0.5], ["S", "4h", 0.2321, 0.7086, 0.5]], "relaxed_in": "r²SCAN", "starting_structure": "a measured one from the Crystallography Open Database"}, "ground_state": {"method": "r²SCAN", "program": "our DFT code", "energy_above_hull_meV_per_atom": 0, "magnetic_order": "none"}, "notes_on_the_results": {"notes": ["Aligned by the mean electrostatic potential, HSE06's valence-band top lies 0.41 eV below r²SCAN's, and its conduction-band bottom 0.04 eV below r²SCAN's, whose gap is 0.72 eV with the supercell's settings. These values leave out spin–orbit coupling, which hardly changes the ground state's gap. Unless it is said below, a deep level stays put while those edges move, so its depth changes by that edge's shift.", "At a charge of 0 the hole has a wide orbital made of the band's own states, so that hole's energy is counted from the valence-band top, and moves with it from r²SCAN to HSE06.", "At a charge of −1, it has 6 S at 2.37 to 2.47 Å and 2 Ni at 2.82 Å, where Ta had 6 S at 2.41 to 2.49 Å and 2 Ni at 2.81 Å. At a charge of 0, with one unpaired electron and 41% of the atoms' spin on two Ni, it has 6 S at 2.40 to 2.46 Å and 2 Ni at 2.86 Å, where Ta had 6 S at 2.41 to 2.49 Å and 2 Ni at 2.81 Å.", "The following capture's numbers are only for information, and aren't settled, since a carrier has a wide orbital, which so small a cell confines. At a charge of 0 the defect can capture an electron from the conduction-band bottom, which frees 0.88 eV. The atoms then move, by 0.8 amu^½ Å in mass-weighted distance, and give 0.05 eV to phonons, so the emission peaks at 0.83 eV. They relax too little within the cell for the phonons' energy to be told from noise, but by a classical estimate the band is 0.12 eV wide at half its height at 300 K. As it came, that energy is 33 meV, for a Huang–Rhys factor of 1.6, which is only for information. The two states' parabolas cross 3.2 eV up, which is the classical barrier to capture without light. Any error in HSE06's gap passes into these energies.", "With the Fermi level at the valence-band top, the formation energy is 1.03 eV at a charge of +1. By these runs that charge is never stable, and in a larger cell the defect may not keep it.", "The remaining notes are on the crystal's structure and ground state.", "At its size, the gap in r²SCAN is typically 20 to 40% too narrow, by our tests, and can be under half the real one."]}, "run_times": {"this_property": ["Our DFT code, HSE06 single point with band energies (26 atoms, 32 k-points, bands at 6 k-points): 5.5 min on 32 vCPUs (AMD EPYC).", "Our DFT code, HSE06 single point (26 atoms, 32 k-points): 3.2 min on 32 vCPUs (AMD EPYC).", "Our DFT code, r²SCAN single point with band energies (26 atoms, 40 k-points, bands at 4 k-points): 34 s on 4 vCPUs (AMD EPYC).", "Our DFT code, r²SCAN DFPT Γ-point phonons, permittivity and Born charges with their ground state (26 atoms, 60 k-points, 144-point k-mesh for the density and further k-points of its own for the field's response): 17 s on one H100 GPU.", "pydefect, finite-size charge corrections, 10 runs: 2 to 3 s each on 4 vCPUs (AMD EPYC), summing to 25 s.", "Its runs, timed or not, include those on the perfect crystal, and any on an element, but not those behind its hull of competing phases."]}}